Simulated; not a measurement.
{"formula": "NaBF4", "space_group": "Cmcm", "property": "relaxed structure and ground state", "method": {"name": "vdW-DF2", "program": "VASP 6.6.1", "in_general": "The crystal is relaxed with density functional theory in VASP, a plane-wave PAW code, using vdW-DF2, a nonlocal van der Waals functional, with spin. DFT starts from a learned potential's guess (PET-MAD or PET-OMat) where that lies near the starting structure, and from the starting structure too where the guess goes far. A few collinear magnetic orders are tried wherever a moment survives, and the relaxation keeps the starting symmetry unless such an order lowers it. All this is at 0 K, for perfectly ordered crystals, without zero-point energy, spin–orbit coupling or a Hubbard U. VASP gives the energies, forces and stresses, and our own optimiser moves the atoms and the cell, with the stress corrected for the finite cutoff."}, "structure": {"cell": {"a": 6.842, "b": 6.235, "c": 6.84}, "sites": [["Na", "4c", 0, 0.1494, 0.25], ["B", "4c", 0, 0.6531, 0.25], ["F", "8f", 0, 0.2123, 0.5814], ["F", "8g", 0.169, 0.52, 0.25]], "relaxed_in": "vdW-DF2", "starting_structure": "a measured one from the Crystallography Open Database", "before_relaxation": {"space_group": "Cmcm", "cell": {"a": 6.837, "b": 6.262, "c": 6.792}, "sites": [["Na", "4c", 0, 0.1552, 0.25], ["B", "4c", 0, 0.6608, 0.25], ["F", "8f", 0, 0.208, 0.5846], ["F", "8g", 0.1644, 0.5312, 0.25]]}}, "values": {"volume_Å3_per_atom": 12.16, "density_g_per_cm3": 2.5, "formation_energy_eV_per_atom": -3.119, "band_gap_eV": 7.68, "least_direct_gap_eV": 7.93, "magnetic_order": "none"}, "measured": ["Measured at an unlisted temperature: a = 6.837 Å, b = 6.262 Å and c = 6.792 Å (Brunton, Acta Crystallographica B, 1968; COD 9007507). The relaxed volume is 0.3% larger. In the measured cell, the relaxed fractional coordinates put every atom within 0.08 Å of its measured place."], "notes_on_the_results": {"notes": ["Relaxed NaBF₄: space group Cmcm, 12 atoms in the primitive cell, 12.16 Å³ per atom, 2.50 g/cm³", "Neighbours: Na has 8 F at 2.30 to 2.58 Å. B has 4 F (2 at 1.42 and 2 at 1.43 Å). F1 has 1 B at 1.43 Å and 2 Na at 2.30 and 2.53 Å. F2 has 1 B at 1.42 Å and 2 Na at 2.40 and 2.58 Å. The shortest Na–Na distance is 3.89 Å.", "Formation energy: −3.119 eV per atom, from bcc Na (space group Im-3m), α-rhombohedral B (space group R-3m) and F₂ molecules.", "Magnetism: no moments survive from a start with parallel spins.", "Band gap (vdW-DF2): 7.68 eV, indirect, from the zone-boundary point k = (1, 0, 0) to Γ. The least direct gap is 7.93 eV, at Γ. Here k is in the reciprocal axes of the conventional cell."]}, "run_times": {"this_calculation": ["VASP, vdW-DF2 single point, 2 runs (12 atoms): 36 s (32 k-points, spin-polarised, light settings) and 42 s (144 k-points) on 16 vCPUs.", "The learned potential PET-OMat, finite-difference Hessian to precondition DFT's relaxation (12 atoms): 10 s on 4 vCPUs (AMD EPYC).", "VASP, vdW-DF2 relaxation (12 atoms, 32 k-points, 5 steps): 1.7 min on 16 vCPUs (AMD EPYC).", "VASP, vdW-DF2 single point with band energies (12 atoms, 72 k-points, bands at 116 k-points): 75 s on 16 vCPUs (AMD EPYC).", "Together these used 68 vCPU-minutes."]}}